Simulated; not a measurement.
{"formula": "ZnAlCrS4", "space_group": "Imma", "property": "dielectric response", "method": {"name": "r²SCAN finite displacements for the vibrations and the Born charges, by forces and Berry phases, and PBEsol+U (U = 2.8 eV on Cr) perturbation theory for the electronic permittivity, at 0 K, in its magnetic order", "program": "dft", "known_error": "In our tests on magnetic insulators, nearly all with a U, PBEsol's electronic permittivity on its own structures was typically 17% above the measured one (17 crystals, whose mean errors ran from 5 to 40%), and in CrN, where it stood in as it does here, both permittivities were about 35% above those of one measured film."}, "notes": ["The indices and the reflectance, at normal incidence, hold well below the gap and above the vibrations, and the polarisability is by Clausius and Mossotti's relation. A single permittivity is a mean over directions, and the single index and the reflectance follow from the mean electronic permittivity. The principal indices are listed lowest first, and the birefringence is their spread.", "Tensors have x along a and y in the plane of a and b, and a Born tensor is that of the atom at its site's listed position, with a row for each direction of the field. An element's sites are numbered in the structure's order.", "The listed frequencies are harmonic, at Γ and transverse, with each degenerate set given once. Stability away from Γ wasn't calculated.", "The remaining notes are on the crystal's structure and ground state.", "r²SCAN can choose the wrong magnetic order, or give one to a crystal that really has none."], "caution": "Some of these results are doubtful; see the notes after them.", "structure": {"cell": {"a": 7.068, "b": 7.078, "c": 10.013}, "sites": [["Zn", "4e", 0, 0.25, 0.6262], ["Al", "4c", 0.25, 0.25, 0.25], ["Cr", "4a", 0, 0, 0], ["S", "8h", 0, 0.0191, 0.2406], ["S", "8i", 0.2317, 0.25, 0.0099]], "relaxed_in": "r²SCAN", "starting_structure": "a calculated one from the Materials Project"}, "values": {"static_permittivity": 11.6, "electronic_permittivity": 7.9, "ionic_permittivity": 3.75, "refractive_index": 2.81, "principal_refractive_indices": [2.766, 2.796, 2.868], "birefringence": 0.102, "reflectance_below_the_gap": 0.226, "electronic_polarisability_Å3_per_formula_unit": 20.8, "static_permittivity_tensor": [[11.5, 0, 0], [0, 11.9, 0], [0, 0, 11.5]], "electronic_permittivity_tensor": [[7.65, 0, 0], [0, 8.22, 0], [0, 0, 7.82]], "born_charges_e": [{"site": "Zn", "mean": 2.26, "tensor": [[2.52, 0, 0], [0, 1.99, 0], [0, 0, 2.27]]}, {"site": "Al", "mean": 3.02, "tensor": [[3.29, 0, 0.95], [0, 2.75, 0], [1.06, 0, 3.01]]}, {"site": "Cr", "mean": 2.09, "tensor": [[1.51, 0, 0], [0, 2.83, 0.5], [0, 0.4, 1.93]]}, {"site": "S1", "mean": -1.9, "tensor": [[-1.62, 0, 0], [0, -1.98, 0.19], [0, 0.31, -2.11]]}, {"site": "S2", "mean": -1.78, "tensor": [[-2.04, 0, 0.22], [0, -1.81, 0], [0.09, 0, -1.5]]}], "infrared_active_frequencies_cm-1": [122, 124, 128, 142, 143, 208, 268, 274, 275, 309, 311, 325, 326, 332, 341, 341, 391, 392, 404, 422], "permittivity_that_each_adds": [0.21, 0.1, 0.16, 0.02, 0.02, 0.08, 0.15, 0.04, 0.08, 0.0, 0.0, 0.01, 0.63, 0.22, 0.5, 1.0, 0.01, 0.21, 0.29, 0.0], "other_optical_frequencies_cm-1": [131, 132, 133, 144, 201, 213, 223, 237, 243, 253, 283, 290, 293, 307, 330, 345, 346, 347, 399], "highest_polar_longitudinal_frequency_cm-1": 435}, "ground_state": {"method": "r²SCAN", "program": "dft", "energy_above_hull_meV_per_atom": 0, "magnetic_order": "antiferromagnetic"}, "notes_on_the_results": {"notes": ["Those differ slightly, which adds to the error of any difference between the runs, and can by itself fail a check.", "Perturbation theory here doesn't take r²SCAN with spin, so the electronic permittivity is PBEsol+U's, on the same structure. HSE06 gave no electronic permittivity. The response to a field didn't converge with the k-points of our usual mesh, and no finer one was run. So PBEsol stood in for HSE06, with a U of 2.8 eV on Cr. In our tests PBEsol+U's value was 8 to 34% above HSE06's in seven magnets, and 81% in one with a narrow gap, so it doesn't compare well with another crystal's in HSE06.", "Of the 3.75 that the ions add to the mean permittivity, 1.00 comes from the vibration at 341 cm⁻¹ (kinetic energy 50% Al, 37% S and 11% Cr), 0.63 from that at 325 cm⁻¹ (47% Cr and 46% S) and 0.50 from that at 341 cm⁻¹ (50% S and 47% Al). The lowest vibration that adds 0.1 or more is at 122 cm⁻¹ (49% Zn, 25% S and 25% Cr), and adds 0.21. The polar vibrations' mean frequency, weighted by what each adds and taken over inverse squares, is 245 cm⁻¹.", "The lowest optical vibration's kinetic energy is 49% Zn, 25% S and 25% Cr, and the highest one's 50% S and 45% Al.", "The structure's symmetry forbids piezoelectricity.", "For comparison, the crystal was relaxed again and calculated wholly in PBEsol, with a U of 2.8 eV on Cr. Its volume there is 1.4% smaller. Its gap on the k-mesh is then 1.45 eV. That gives a mean electronic permittivity of 7.90 and a static one of 11.2, with the lowest vibration at 118 cm⁻¹. That relaxation, and any run in PBEsol with phonons or Berry phases, count in this record's times, but not in its values.", "A separate calculation in HSE06, on the structure that is given, and free to go on to a finer k-mesh, gave a mean electronic permittivity of 6.52.", "The remaining notes are on the crystal's structure and ground state.", "Without a U, the gap in r²SCAN of a compound with moments on an open d shell can be several times too narrow."]}, "run_times": {"this_property": ["r²SCAN finite-difference Γ-point phonons with their ground state (28 atoms, 36 k-points, spin-polarised): 4.5 min on 16 vCPUs (AMD EPYC).", "r²SCAN single point with Berry-phase polarisation, 16 runs (28 atoms, 48 k-points, spin-polarised): 20 to 43 s each on 16 vCPUs, summing to 8.9 min.", "HSE06 single point (28 atoms, 8 k-points, spin-polarised): 37 s on 16 vCPUs (Intel Xeon).", "HSE06 DFPT permittivity and Born charges with their ground state (28 atoms, 8 k-points, spin-polarised): 33 min on 32 vCPUs (AMD EPYC).", "PBEsol+U single point (28 atoms, 24 k-points, spin-polarised): 19 s on 4 vCPUs (AMD EPYC).", "PBEsol+U single point, 2 runs (28 atoms, spin-polarised): 13 s (90 k-points) and 15 s (72 k-points) on 16 vCPUs (AMD EPYC).", "PBEsol+U single point with band energies, 6 runs (28 atoms, spin-polarised): from 14 s (72 k-points, bands at 7 k-points) to 34 s (90 k-points, bands at 58 k-points) on 16 vCPUs (AMD EPYC), summing to 2.1 min.", "PBEsol+U DFPT permittivity and Born charges with their ground state (28 atoms, 8 k-points, spin-polarised): 1.9 min on 16 vCPUs (AMD EPYC).", "PBEsol+U DFPT permittivity and Born charges with their ground state (28 atoms, 36 k-points, further k-points of its own for the field's response, spin-polarised): 65 s on 16 vCPUs (AMD EPYC).", "PBEsol+U relaxation (28 atoms, 24 k-points, spin-polarised, 5 steps): 13 s on 16 vCPUs (AMD EPYC).", "PBEsol+U DFPT Γ-point phonons, permittivity and Born charges with their ground state (28 atoms, 36 k-points, further k-points of its own for the field's response, spin-polarised): 3.5 min on 16 vCPUs (AMD EPYC).", "Together these used 24 vCPU-hours."]}}